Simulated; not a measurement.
{"formula": "NiCu2Sn4", "space_group": "C2/m", "property": "electric field gradients and quadrupole couplings", "method": {"name": "r²SCAN", "program": "our DFT code", "known_error": "In our tests on 74 crystals, 83 quadrupole couplings of various elements lay typically 10% from the measured ones, and within 25% four times in five, though small ones can be far off."}, "notes": ["The gradients are for atoms at rest. Vzz is the tensor's principal value of largest size. A coupling is the size of eQVzz/h, for the isotope's tabulated quadrupole moment Q (Stone, IAEA, INDC(NDS)-0833, 2021). A site's number counts its element's sites in the structure's order.", "Spin–orbit coupling is left out, which can move the gradients at and beside Sn. In our tests it moved some heavy elements' by next to nothing, and Bi's in Bi₂Se₃ by over half.", "The gradient at Ni is less sure than the known error says. In our repeats of gradients over 0.3 × 10²¹ V/m² that passed our other checks, our DFT code's and VASP's sizes differed by over a quarter at 17 of 48 sites of Ni and 12 of 44 of Ir, against 4% of all others.", "The remaining notes are on the crystal's structure and ground state.", "r²SCAN puts grey tin, the reference for Sn, about 0.1 eV per atom too far below white tin, the metal (against the real difference in Mehl et al., arXiv:2010.07168). So a metal's formation energy can be about 0.1 eV too high for each Sn atom, as our fit to measured intermetallics also finds, with a wide scatter. That changes its energy above the hull only where elemental Sn is a competing phase."], "caution": "Some of these results are doubtful; see the notes after them.", "structure": {"cell": {"a": 12.363, "b": 4.137, "c": 5.373, "beta": 105.42}, "sites": [["Ni", "2a", 0, 0, 0], ["Cu", "4i", 0.2154, 0, 0.3483], ["Sn", "4i", 0.1711, 0, 0.8229], ["Sn", "4i", 0.4384, 0, 0.6994]], "relaxed_in": "r²SCAN", "starting_structure": "a calculated one from the Alexandria database"}, "values": {"sites": {"Ni": {"Vzz_1e21_V_per_m2": 0.8, "asymmetry": 0.76, "isotope": "61Ni", "quadrupole_coupling_size_MHz": 3.12, "highest_NQR_line_MHz": 1.7}, "Cu": {"Vzz_1e21_V_per_m2": 1.14, "asymmetry": 0.24, "Vzz_axis": "at 69° to its shortest bond (to Cu)", "isotope": "63Cu", "quadrupole_coupling_size_MHz": 6.09, "highest_NQR_line_MHz": 3.07}, "Sn1": {"Vzz_1e21_V_per_m2": -12.4, "asymmetry": 0.1}, "Sn2": {"Vzz_1e21_V_per_m2": -10.8, "asymmetry": 0.97}}}, "ground_state": {"method": "r²SCAN", "program": "our DFT code", "energy_above_hull_meV_per_atom": 52, "magnetic_order": "none"}, "notes_on_the_results": {"notes": ["By Löwdin's projections, Cu's d orbitals hold 9.73 electrons, and dxy + dx²−y² − (dxz + dyz)/2 − dz² is +0.02, with z along the axis of Vzz. These counts move charge from anions to cations, so they compare only between sites with like neighbours, and to about 0.03 electron. A positive imbalance makes Vzz more positive, but uneven p orbitals, which aren't counted, often outweigh it.", "At Ni, Sn1 and Sn2, a coarser mesh of k-points may change the gradient by up to a quarter, or by 0.04 × 10²¹ V/m² where it is small.", "Where the asymmetry is near 1, Vzz's sign and axis say little."]}, "run_times": {"this_property": ["Our DFT code, r²SCAN single point with electric field gradients, 2 runs (7 atoms): 24 s (1,500 k-points) and 50 s (3,120 k-points) on 16 vCPUs (AMD EPYC).", "Our DFT code, r²SCAN single point (7 atoms, 720 k-points): 18 s on 16 vCPUs (AMD EPYC).", "Together these used 25 vCPU-minutes."]}}